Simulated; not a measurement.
{"series": "The residual resistivity of YSi (CrB type) as it loses its order", "what_changes": "the long-range chemical order, and lastly the lattice", "about": "These values are gathered from the members' own records, and the series may have further members that aren't given here. A pair of members is compared in the methods that have both. The methods disagree on it if two put it in opposite orders, each by more than any stated margin, and it's otherwise too close to tell if one is within that margin. Signs are counted likewise. A percentage is null where the mean size is within the margin. Agreement between methods doesn't show that they're right.", "quantities": [{"quantity": "the residual resistivity, in µΩ·cm", "methods_and_checks": [{"for": ["an order of 0.75"], "about": "The Kubo–Greenwood formula on plane-wave DFT in VASP, with our own extrapolation from an added scattering rate η to none, in three random supercells of about 200 sites, with their atoms at rest after relaxations by a learned potential and then PBEsol. The cells' scatter leaves a value unsure by several per cent or more, in all the methods alike, so close members' order is unsure. We didn't calculate whether a crystal would hold so much disorder. We compared about 680 of our results with about 3 defects for each 100 sites, in PBEsol, with the dilute limit by another method and program, which they needn't match exactly. In hosts with ample carriers, about 530 defects with no spin gave a median of 0.99 times that limit, with four fifths between 0.78 and 1.22 times, and all between 0.3 and 2.5. Another 70 weak scatterers, whose limit is under 5 µΩ·cm, gave 0.8 to 2.3 times, and 34 that were run with spin 0.2 to 1.9. In semimetals and other hosts with few carriers, 46 gave 0.1 to 3.3 times. That leaves out the cases that we call unresolved and ten whose guests lay in another place, and no larger amount was compared. The functionals share these errors, so their spread is no bound on them. This method narrowly passed its lab check on crystals. r²SCAN (or PBEsol, for three with moments) was off by a factor of 1.32 on average, where our limit for passing is 1.35, against the measured residual resistivities of 21 crystals with 2 to 26% of vacancies or solutes. It gave 0.6 to 1.3 times the measured value, but 3.5 times for one nitride whose perfect crystal is unstable. It put in the right order all ten pairs that differ only in amount, and whose measured values differ by over 20%. None had interstitials or exchanged atoms, and none was of NiAl, TiN, Ru, Mo, Rh or Ir."}, {"for": ["amorphous"], "about": "The Kubo–Greenwood formula on plane-wave DFT in VASP, with our own extrapolation from an added scattering rate η to none, in three glasses of about 140 atoms that a learned potential quenched, with their atoms at rest after relaxations by a learned potential and then PBEsol. The cells' scatter leaves a value unsure by several per cent or more, in all the methods alike, so close members' order is unsure. We haven't tested the size of the glass's cell, or the speed of its quench. This method missed its lab check on glasses. r²SCAN (or PBEsol, for one with moments) was off by a factor of 1.5 on average, where our limit for passing is 1.35, against the measured resistivities of 14 amorphous alloys of transition metals with Si, Al or N. It was too low for 12 of them, and sevenfold too low for the richest in Si. It also put two of Ti with Si in the wrong order, among three pairs that differ only in composition. All were of two elements, only one had N, and none had Cu, Ru, Rh, Ir, B, C, O or two transition metals."}], "members": [{"member": "an order of 0.75", "note": "In the relaxation up to 24% of a cell's atoms on sites moved by over 0.6 Å, so the lattice has partly rebuilt itself, and the name says only how it began. A cell changed its shape by 3%, which a film's surroundings might not allow.", "r²SCAN": 235.0, "PBEsol": 218.0, "LDA": 218.0}, {"member": "amorphous", "r²SCAN": 295.0, "PBEsol": 270.0, "LDA": 270.0}], "agreement": {"margin": 2.0, "all methods": {"on_each_member's_sign": {"agree": 2, "disagree": 0}, "on_each_pair's_order": {"agree": 1, "disagree": 0}}, "PBEsol against r²SCAN": {"on_each_member's_sign": {"agree": 2, "disagree": 0}, "on_each_pair's_order": {"agree": 1, "disagree": 0}, "mean_difference": -21.0, "mean_absolute_difference_as_percent_of_the_mean_size": 7.9, "mean_absolute_difference_in_changes_between_members_as_percent_of_their_mean_size": 13.3}, "LDA against r²SCAN": {"on_each_member's_sign": {"agree": 2, "disagree": 0}, "on_each_pair's_order": {"agree": 1, "disagree": 0}, "mean_difference": -21.0, "mean_absolute_difference_as_percent_of_the_mean_size": 7.9, "mean_absolute_difference_in_changes_between_members_as_percent_of_their_mean_size": 13.3}}}]}